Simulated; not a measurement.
{"material": "amorphous SiO₂/largely crystalline HfO₂ with an oxide layer of 50% W and 50% Zr", "family": "dipole layers between amorphous silica and largely crystalline hafnia", "design": {"dopant": "W", "codopant": "Zr", "share": 50}, "added_cations_1e14_per_cm2": {"W": 3.63, "Zr": 3.63}, "method": "Learned potentials made this structure. NEP89 quenched the two films, and PET-MAD relaxed them, and then, with every mass set to 25 u, melted the middle of the stack at 5000 K, held it at 3200 K for 4.5 ps, cooled it to 1400 K in 9 ps and then to 100 K, and relaxed it. r²SCAN at 500 eV (PAW, Γ point, dipole correction) then relaxed it for up to 12 steps, towards 0.12 eV/Å. Atoms tagged 0 stayed where the potentials put them, and those tagged 2 moved as one body. The undoped stacks' and crystalline oxides' values were calculated beforehand in the DFT code, with the same PAW files. A threshold shift is the vacuum step of a blank, which is the same stack with a layer of HfO₂, less this stack's.", "check_against_measurements": "This method missed its check: for six elements, differences between mean shifts were 0.32 V off, where 0.25 was allowed and predicting no change gives 0.44. That supports a large change's direction, and not its size. The other quantities are unchecked. No measured shift was compared for W. No measured shift was compared for Zr.", "limits": "There is no silicon channel, gate metal or fixed charge, and the layer was put at the interface by hand. The potentials have no explicit long-range electrostatics. PET-MAD's energies favour large dipoles more than r²SCAN's do, so it probably exaggerates differences between layers. The slab's free faces can set its gap. The melt's height is fixed by an assumed volume for each oxide, which the added thickness mostly repeats.", "note": "This is one small glass. Its step scatters from glass to glass by 0.6 to 1.2 V, depending on the layer, so only the mean of many is a prediction. A state's shares are as the DFT code divides it among the atoms, and another division would give other shares.", "zero_of_the_shifts": "The blank only adds HfO₂ to HfO₂, which should shift nothing, yet its vacuum step lies 0.26 ± 0.05 V from that of the stack with no layer, for an unknown cause. So the zero of these shifts is unsure by about that much, and those from the blank were mostly more negative than the measured ones. This layer's mean shift is negative from the blank and positive from the stack with no layer, so the calculation doesn't show which way it moves a threshold.", "threshold_shift_of_all_cells_V": {"mean": -0.053, "standard_error": 0.065, "cells": 128, "mean_from_the_stack_with_no_layer": 0.211}, "r2SCAN": {"vacuum_step_hafnia_less_silica_eV": -1.945, "slab_gap_eV": 3.009, "highest_filled_state_shares": {"O": 0.95, "Si": 0.03, "Hf": 0.0, "W": 0.0, "Zr": 0.02}, "lowest_empty_state_shares": {"O": 0.38, "Si": 0.0, "Hf": 0.06, "W": 0.55, "Zr": 0.01}, "threshold_shift_V": 0.27, "largest_force_left_eV_per_angstrom": 0.094, "dopants": {"W": {"effective_coordination_number": 4.45, "oxygen_bond_angstrom": 1.84, "share_of_its_oxygens_on_Si": 0.05, "share_of_its_oxygens_on_Hf": 0.68}, "Zr": {"effective_coordination_number": 5.18, "oxygen_bond_angstrom": 2.062, "share_of_its_oxygens_on_Si": 0.4, "share_of_its_oxygens_on_Hf": 0.65}}, "Si_O_Si_bridges": 43, "oxygens_on_one_Si": 10, "O_O_bonds": 0}, "structure_from_the_learned_potentials": {"cell_angstrom": [10.5, 10.5, 30.0], "elements": "O O O Si O O O Si Si Si O O O O Si O O O O O O O O O O Si Si O O O Si Si O Si O O Si O O O Si Si Si O Si O O Si O O O O O O O O Si O Si O O Si Si O Si O Si Si O Si O O O Hf O O Hf O O Hf O O O Hf O O Hf Hf Hf O O Hf Hf O O O Hf Hf O O O O O O O Hf O Hf Hf Hf O O O O O O O Hf O O Hf O O Hf O Hf O O O Hf Hf O Hf O O O O O O O O Hf Hf O O O O O W O W Zr O Zr Zr Zr O O O O O O W O O O O O W O O O", "tags": "1001110110101101100000101001101011100010000010100111001000101100001101112212211111121222211122112122221221111212122211112211211111112121122221211111111111111111111111111111", "positions_angstrom": [[5.815, 8.203, 11.388], [8.244, 7.063, 5.099], [1.873, 1.411, 6.918], [3.378, 4.981, 11.961], [1.155, 10.447, 11.666], [2.147, 6.141, 10.094], [1.326, 9.439, 7.187], [8.394, 6.421, 10.789], [9.625, 2.554, 9.508], [7.905, 9.722, 8.394], [7.274, 2.812, 12.298], [9.821, 8.393, 6.377], [7.798, 9.403, 12.608], [1.722, 5.26, 12.269], [4.308, 3.884, 6.307], [1.553, 2.22, 12.784], [5.871, 2.962, 9.933], [9.495, 9.501, 8.724], [7.973, 9.884, 5.184], [5.726, 4.216, 5.584], [7.394, 2.097, 5.451], [3.8, 10.243, 7.412], [8.495, 4.943, 15.217], [7.485, 3.846, 7.5], [7.625, 5.878, 9.446], [7.238, 3.66, 5.888], [0.405, 1.994, 6.667], [0.289, 2.208, 10.549], [7.598, 5.863, 12.081], [1.698, 5.361, 7.654], [4.567, 7.952, 12.35], [2.68, 9.256, 8.035], [3.707, 4.079, 10.637], [1.978, 9.208, 11.158], [9.815, 4.095, 13.11], [7.784, 0.582, 7.514], [1.443, 4.853, 6.124], [3.001, 4.612, 5.613], [6.399, 0.71, 11.548], [8.394, 4.509, 5.109], [8.338, 4.94, 8.358], [3.43, 1.327, 7.308], [1.965, 6.646, 8.593], [0.536, 7.417, 8.65], [7.174, 9.039, 11.15], [4.382, 4.26, 7.911], [9.367, 4.127, 9.312], [0.031, 8.687, 7.78], [7.431, 8.528, 7.356], [2.304, 9.502, 9.592], [1.06, 7.92, 11.569], [3.384, 8.913, 11.853], [0.649, 3.451, 6.031], [0.347, 5.81, 5.32], [7.005, 9.786, 9.692], [4.195, 2.248, 6.22], [9.213, 5.822, 5.635], [9.158, 5.789, 7.262], [6.873, 2.071, 10.849], [9.852, 1.128, 5.787], [4.827, 8.373, 13.905], [0.474, 1.367, 11.936], [8.248, 0.815, 5.96], [3.086, 7.684, 7.974], [8.273, 8.459, 5.94], [10.147, 2.132, 8.063], [0.977, 6.362, 11.234], [4.414, 3.331, 9.314], [3.798, 1.894, 8.78], [4.426, 4.358, 14.823], [9.556, 1.169, 12.647], [8.351, 7.994, 10.687], [9.19, 1.07, 22.625], [5.267, 9.906, 23.326], [8.93, 3.927, 22.318], [3.993, 2.764, 24.524], [5.466, 6.227, 23.013], [3.251, 1.284, 18.903], [9.542, 7.933, 22.129], [10.354, 7.918, 19.839], [10.431, 7.06, 18.015], [8.584, 0.807, 15.189], [4.675, 6.332, 20.829], [2.886, 7.789, 24.27], [3.917, 3.923, 18.361], [1.098, 4.44, 22.83], [5.36, 2.693, 22.983], [7.82, 1.027, 24.162], [0.429, 6.436, 22.813], [6.055, 6.558, 17.697], [4.847, 2.592, 20.958], [1.26, 0.566, 19.575], [2.646, 4.442, 24.133], [3.447, 9.744, 24.718], [0.74, 2.271, 20.775], [7.316, 6.66, 21.985], [0.028, 2.638, 23.09], [0.45, 4.07, 19.869], [6.065, 8.175, 23.815], [6.915, 6.014, 24.511], [3.852, 4.347, 22.488], [6.38, 4.412, 22.606], [4.31, 5.676, 15.811], [8.78, 9.548, 24.124], [1.192, 8.384, 23.36], [6.808, 5.255, 16.395], [6.126, 1.69, 18.837], [1.31, 8.359, 16.761], [7.912, 5.034, 20.906], [8.041, 7.648, 23.685], [0.266, 2.368, 15.377], [9.189, 2.696, 24.643], [0.37, 1.327, 17.964], [1.515, 2.772, 24.696], [1.616, 6.198, 24.574], [1.17, 0.781, 23.155], [10.311, 9.922, 20.586], [3.453, 8.112, 20.651], [5.195, 9.528, 21.218], [1.517, 7.365, 20.911], [10.277, 9.877, 22.562], [3.92, 7.817, 22.612], [2.626, 6.758, 17.569], [1.008, 3.712, 13.868], [6.204, 0.084, 24.901], [4.214, 4.455, 20.361], [1.121, 9.179, 18.631], [2.254, 4.704, 20.153], [1.325, 4.873, 15.505], [4.473, 7.683, 17.255], [4.386, 0.685, 20.515], [2.666, 10.086, 20.764], [7.952, 4.34, 24.009], [8.806, 3.329, 19.782], [6.483, 0.965, 22.597], [0.667, 4.403, 17.901], [3.72, 3.255, 15.825], [6.714, 2.779, 24.492], [9.345, 6.073, 24.021], [3.87, 0.967, 22.648], [4.071, 6.055, 24.532], [4.56, 2.14, 17.501], [2.745, 1.163, 24.294], [3.151, 0.284, 13.88], [6.204, 3.42, 17.042], [5.887, 0.366, 14.306], [8.222, 4.688, 17.738], [6.031, 4.382, 14.52], [4.356, 10.065, 14.811], [3.596, 4.191, 13.412], [10.024, 1.021, 16.282], [10.018, 5.716, 16.494], [8.234, 1.879, 9.98], [7.892, 4.424, 13.322], [2.58, 4.826, 17.125], [7.702, 0.706, 13.269], [8.186, 7.942, 19.282], [8.535, 1.963, 17.471], [0.607, 10.136, 15.901], [4.138, 8.602, 18.892], [9.898, 5.739, 20.606], [8.887, 9.67, 17.292], [7.511, 2.992, 18.479], [4.175, 6.366, 12.14], [8.188, 7.072, 16.384], [6.157, 9.057, 17.067], [4.329, 0.558, 16.395], [9.961, 5.973, 10.977], [7.751, 8.373, 17.572], [6.46, 4.313, 19.75], [0.314, 7.238, 15.522], [3.25, 8.751, 15.978]]}, "structure_after_r2SCAN": {"cell_angstrom": [10.5, 10.5, 30.0], "elements": "O O O Si O O O Si Si Si O O O O Si O O O O O O O O O O Si Si O O O Si Si O Si O O Si O O O Si Si Si O Si O O Si O O O O O O O O Si O Si O O Si Si O Si O Si Si O Si O O O Hf O O Hf O O Hf O O O Hf O O Hf Hf Hf O O Hf Hf O O O Hf Hf O O O O O O O Hf O Hf Hf Hf O O O O O O O Hf O O Hf O O Hf O Hf O O O Hf Hf O Hf O O O O O O O O Hf Hf O O O O O W O W Zr O Zr Zr Zr O O O O O O W O O O O O W O O O", "tags": "1001110110101101100000101001101011100010000010100111001000101100001101112212211111121222211122112122221221111212122211112211211111112121122221211111111111111111111111111111", "positions_angstrom": [[5.902, 8.245, 11.502], [8.244, 7.063, 5.099], [1.873, 1.411, 6.918], [3.404, 5.073, 11.948], [1.249, 10.541, 11.71], [2.168, 6.174, 10.099], [1.326, 9.439, 7.187], [8.438, 6.407, 10.793], [9.658, 2.584, 9.508], [7.905, 9.722, 8.394], [7.355, 2.949, 12.271], [9.821, 8.393, 6.377], [7.934, 9.548, 12.522], [1.756, 5.358, 12.285], [4.308, 3.884, 6.307], [1.6, 2.362, 12.799], [5.885, 3.044, 9.905], [9.495, 9.501, 8.724], [7.973, 9.884, 5.184], [5.726, 4.216, 5.584], [7.394, 2.097, 5.451], [3.8, 10.243, 7.412], [8.48, 5.217, 15.252], [7.485, 3.846, 7.5], [7.634, 5.859, 9.472], [7.238, 3.66, 5.888], [0.405, 1.994, 6.667], [0.334, 2.257, 10.544], [7.646, 5.908, 12.11], [1.698, 5.361, 7.654], [4.592, 8.04, 12.393], [2.68, 9.256, 8.035], [3.717, 4.118, 10.65], [2.017, 9.282, 11.159], [9.858, 4.21, 13.199], [7.784, 0.582, 7.514], [1.443, 4.853, 6.124], [3.001, 4.612, 5.613], [6.376, 0.874, 11.575], [8.394, 4.509, 5.109], [8.338, 4.94, 8.358], [3.43, 1.327, 7.308], [1.965, 6.646, 8.593], [0.536, 7.417, 8.65], [7.264, 9.023, 11.152], [4.382, 4.26, 7.911], [9.407, 4.156, 9.293], [0.031, 8.687, 7.78], [7.431, 8.528, 7.356], [2.287, 9.539, 9.581], [1.091, 7.991, 11.569], [3.443, 8.985, 11.806], [0.649, 3.451, 6.031], [0.347, 5.81, 5.32], [7.04, 9.8, 9.725], [4.195, 2.248, 6.22], [9.213, 5.822, 5.635], [9.158, 5.789, 7.262], [6.89, 2.19, 10.843], [9.852, 1.128, 5.787], [4.765, 8.463, 13.958], [0.557, 1.465, 11.953], [8.248, 0.815, 5.96], [3.086, 7.684, 7.974], [8.273, 8.459, 5.94], [10.147, 2.132, 8.063], [1.006, 6.432, 11.238], [4.405, 3.345, 9.314], [3.798, 1.894, 8.78], [4.441, 4.596, 14.842], [9.645, 1.272, 12.675], [8.412, 7.976, 10.675], [9.072, 1.463, 22.634], [5.149, 10.299, 23.335], [8.825, 4.336, 22.333], [3.875, 3.157, 24.533], [5.348, 6.62, 23.022], [3.182, 1.594, 18.872], [9.424, 8.328, 22.144], [10.262, 8.288, 19.813], [10.391, 7.394, 18.001], [8.517, 1.322, 15.149], [4.602, 6.696, 20.874], [2.768, 8.182, 24.279], [3.833, 4.227, 18.385], [0.98, 4.833, 22.84], [5.242, 3.087, 22.992], [7.702, 1.42, 24.17], [0.311, 6.829, 22.822], [6.084, 6.898, 17.7], [4.716, 2.982, 20.978], [1.185, 0.92, 19.578], [2.528, 4.836, 24.142], [3.329, 10.137, 24.728], [0.67, 2.65, 20.76], [7.219, 7.04, 21.998], [-0.09, 3.031, 23.099], [0.372, 4.452, 19.87], [5.948, 8.568, 23.824], [6.797, 6.407, 24.52], [3.735, 4.74, 22.497], [6.263, 4.805, 22.615], [4.378, 5.937, 15.809], [8.662, 9.941, 24.133], [1.074, 8.778, 23.37], [6.791, 5.543, 16.402], [6.022, 1.991, 18.915], [1.262, 8.663, 16.765], [7.8, 5.438, 20.9], [7.923, 8.041, 23.694], [0.329, 2.603, 15.442], [9.071, 3.09, 24.652], [0.26, 1.627, 17.981], [1.397, 3.166, 24.704], [1.499, 6.591, 24.583], [1.052, 1.174, 23.164], [10.246, 10.294, 20.597], [3.348, 8.488, 20.653], [5.108, 9.906, 21.214], [1.4, 7.741, 20.926], [10.16, 10.27, 22.571], [3.802, 8.21, 22.621], [2.537, 7.011, 17.456], [1.072, 3.853, 13.906], [6.086, 0.477, 24.91], [4.126, 4.836, 20.363], [1.048, 9.518, 18.635], [2.16, 5.108, 20.139], [1.278, 5.144, 15.476], [4.412, 7.884, 17.192], [4.352, 1.077, 20.495], [2.618, 10.444, 20.735], [7.834, 4.733, 24.018], [8.7, 3.657, 19.84], [6.366, 1.358, 22.606], [0.6, 4.714, 17.899], [3.647, 3.56, 15.854], [6.596, 3.172, 24.5], [9.227, 6.466, 24.03], [3.752, 1.36, 22.656], [3.953, 6.448, 24.541], [4.504, 2.438, 17.506], [2.628, 1.556, 24.303], [3.391, 0.496, 13.752], [6.139, 3.732, 17.1], [6.073, 0.312, 14.344], [8.159, 4.989, 17.788], [6.045, 4.544, 14.559], [4.446, 10.249, 14.831], [3.628, 4.347, 13.436], [9.927, 1.317, 16.297], [10.001, 6.043, 16.451], [8.255, 1.938, 9.994], [7.937, 4.514, 13.39], [2.496, 5.073, 17.108], [7.758, 0.844, 13.201], [8.104, 8.302, 19.223], [8.428, 2.254, 17.533], [0.451, 10.4, 15.904], [4.043, 8.738, 18.859], [9.786, 6.115, 20.586], [8.688, 10.01, 17.183], [7.43, 3.309, 18.536], [4.2, 6.459, 12.122], [8.16, 7.372, 16.351], [6.004, 9.302, 16.916], [4.386, 0.928, 16.294], [10.008, 5.984, 10.98], [7.612, 8.659, 17.506], [6.352, 4.668, 19.773], [0.308, 7.542, 15.494], [3.214, 9.096, 16.009]]}, "run_times": ["melt and quench of 2 cells with the learned potential PET-MAD, 64 runs (172 atoms): 2,809 to 6,011 s each on 4 vCPUs (AMD EPYC, Intel Xeon).", "r²SCAN relaxation, 128 runs (172 atoms): 131 to 934 s each on 16 vCPUs (AMD EPYC, Intel Xeon).", "HSE06 single point, 4 runs (172 atoms): 763 to 1,164 s each on 16 vCPUs (Intel Xeon)."]}